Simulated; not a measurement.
{"formula": "CsRb2Na3I6", "space_group": "C2/m", "property": "Bader charges", "method": {"name": "r²SCAN+rVV10, with Bader's analysis of the density", "program": "our DFT code", "known_error": "In our tests on over 100 crystals, our DFT code's and VASP's mean charges of an element differed by 0.01 e in the median, and by about 0.3 e at most, in perchlorates, where our DFT code's match a calculation with all the electrons."}, "notes": ["A Bader charge is not an oxidation state: in a salt it's usually smaller, and in an alloy it also counts how the atoms share the space.", "Our own script averages the atoms' charges, and gives any maximum of the density on a bond between two like atoms of a non-metal or metalloid to those atoms.", "The values leave out spin–orbit coupling.", "The remaining notes are on the crystal's structure and ground state.", "The gap of a halide in r²SCAN+rVV10 is typically 25 to 35% too narrow, by our tests.", "With spin–orbit coupling a gap in r²SCAN+rVV10 is usually too narrow, so it needn't be nearer the real one than the gap without."], "structure": {"cell": {"a": 21.51, "b": 4.807, "c": 9.931, "beta": 105.66}, "sites": [["Cs", "2a", 0, 0, 0], ["Rb", "4i", 0.3334, 0, 0.6668], ["Na", "2c", 0, 0, 0.5], ["Na", "4i", 0.3334, 0, 0.1696], ["I", "4i", 0.1596, 0, 0.6013], ["I", "4i", 0.1779, 0, 0.0655], ["I", "4i", 0.4916, 0, 0.2799]], "relaxed_in": "r²SCAN+rVV10", "starting_structure": "a calculated one from the Alexandria database"}, "values": {"mean_charges_e": {"Cs": 0.79, "Rb": 0.82, "Na": 0.87, "I": -0.84}, "mean_basin_volumes_Å3": {"Cs": 39.7, "Rb": 30.4, "Na": 10.8, "I": 59.7}}, "ground_state": {"method": "r²SCAN+rVV10", "program": "our DFT code", "energy_above_hull_meV_per_atom": 32, "magnetic_order": "none"}, "run_times": {"this_property": ["Our DFT code, r²SCAN+rVV10 single point with Bader charges (12 atoms, 96 k-points): 16 s on 16 vCPUs (Intel Xeon)."]}}